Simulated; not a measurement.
{"material": "amorphous SiO₂/largely crystalline HfO₂ with an oxide layer of 75% Mg and 25% Y", "family": "dipole layers between amorphous silica and largely crystalline hafnia", "design": {"dopant": "Mg", "codopant": "Y", "share": 25}, "added_cations_1e14_per_cm2": {"Mg": 5.44, "Y": 1.81}, "method": "Learned potentials made this structure. NEP89 quenched the two films, and PET-MAD relaxed them, and then, with every mass set to 25 u, melted the middle of the stack at 5000 K, held it at 3200 K for 4.5 ps, cooled it to 1400 K in 9 ps and then to 100 K, and relaxed it. r²SCAN at 500 eV (PAW, Γ point, dipole correction) then relaxed it for up to 12 steps, towards 0.12 eV/Å. Atoms tagged 0 stayed where the potentials put them, and those tagged 2 moved as one body. The undoped stacks' and crystalline oxides' values were calculated beforehand in the DFT code, with the same PAW files. A threshold shift is the vacuum step of a blank, which is the same stack with a layer of HfO₂, less this stack's.", "check_against_measurements": "This method missed its check: for six elements, differences between mean shifts were 0.32 V off, where 0.25 was allowed and predicting no change gives 0.44. That supports a large change's direction, and not its size. The other quantities are unchecked. Measured with Y alone, in other stacks: −0.14 V for 0.1 nm of its oxide, and −0.22 V for 0.7 nm (Zheng et al., IEEE Transactions on Electron Devices, 2022).", "limits": "There is no silicon channel, gate metal or fixed charge, and the layer was put at the interface by hand. The potentials have no explicit long-range electrostatics. PET-MAD's energies favour large dipoles more than r²SCAN's do, so it probably exaggerates differences between layers. The slab's free faces can set its gap. The melt's height is fixed by an assumed volume for each oxide, which the added thickness mostly repeats.", "note": "This is one small glass. Its step scatters from glass to glass by 0.6 to 1.2 V, depending on the layer, so only the mean of many is a prediction. A state's shares are as the DFT code divides it among the atoms, and another division would give other shares.", "zero_of_the_shifts": "The blank only adds HfO₂ to HfO₂, which should shift nothing, yet its vacuum step lies 0.26 ± 0.05 V from that of the stack with no layer, for an unknown cause. So the zero of these shifts is unsure by about that much, and those from the blank were mostly more negative than the measured ones.", "threshold_shift_of_all_cells_V": {"mean": -0.3, "standard_error": 0.068, "cells": 128, "mean_from_the_stack_with_no_layer": -0.035}, "r2SCAN": {"vacuum_step_hafnia_less_silica_eV": 0.337, "slab_gap_eV": 3.488, "highest_filled_state_shares": {"O": 0.96, "Si": 0.0, "Hf": 0.04, "Y": 0.0, "Mg": 0.0}, "lowest_empty_state_shares": {"O": 0.67, "Si": 0.19, "Hf": 0.03, "Y": 0.04, "Mg": 0.07}, "threshold_shift_V": -1.997, "largest_force_left_eV_per_angstrom": 0.096, "dopants": {"Mg": {"effective_coordination_number": 4.24, "oxygen_bond_angstrom": 2.025, "share_of_its_oxygens_on_Si": 0.61, "share_of_its_oxygens_on_Hf": 0.61}, "Y": {"effective_coordination_number": 4.3, "oxygen_bond_angstrom": 2.239, "share_of_its_oxygens_on_Si": 0.75, "share_of_its_oxygens_on_Hf": 0.25}}, "Si_O_Si_bridges": 41, "oxygens_on_one_Si": 14, "O_O_bonds": 0}, "structure_from_the_learned_potentials": {"cell_angstrom": [10.5, 10.5, 28.0], "elements": "O O O O O O Si O O O O Si O Si O O O O O O Si Si O O O Si O O Si Si O O Si O O O Si Si O O O Si O Si O Si O O O O O Si Si Si O O Si Si O Si O Si O Si O O O Si O O O Si O Hf Hf O O Hf O Hf Hf O O Hf O O Hf O O O O O Hf Hf Hf O O O O O O Hf O Hf O O O Hf O Hf O Hf Hf Hf O O Hf O O O O O O Hf O O O O O O O O Hf O O O Hf Hf O O Hf Hf O O O Y Mg O Y Mg O Mg O Mg O O O O Mg Mg O", "tags": "01110010100100101010101110010100001011001011010001100111001001001101110112221122112222222111111122212222122211122111112121111222112112212122211111111111111111111", "positions_angstrom": [[5.513, 0.102, 5.405], [7.293, 3.314, 10.414], [2.873, 8.821, 13.864], [6.161, 7.022, 10.188], [1.048, 9.253, 6.168], [4.401, 6.578, 8.293], [4.297, 3.602, 9.501], [0.268, 1.223, 5.364], [6.284, 1.658, 12.123], [9.171, 1.807, 7.35], [7.974, 6.078, 5.236], [4.855, 1.98, 12.925], [6.774, 4.021, 6.214], [9.333, 6.546, 7.977], [8.866, 0.434, 12.117], [2.059, 8.61, 8.482], [10.271, 8.843, 10.986], [5.366, 3.629, 8.296], [9.611, 6.556, 9.606], [2.837, 3.448, 8.855], [5.066, 7.701, 9.212], [8.251, 4.642, 6.014], [4.395, 4.809, 10.561], [7.657, 6.038, 11.757], [3.21, 1.245, 15.597], [6.03, 10.327, 8.419], [4.247, 4.987, 6.251], [6.587, 0.552, 9.767], [10.263, 1.562, 8.502], [2.42, 8.585, 10.064], [8.074, 7.434, 7.423], [4.642, 2.486, 5.996], [9.298, 1.867, 5.73], [9.106, 3.44, 5.292], [1.334, 0.538, 13.354], [2.879, 0.58, 5.904], [6.367, 1.985, 10.522], [3.05, 7.284, 14.335], [4.71, 0.629, 7.878], [7.489, 8.835, 5.309], [2.155, 9.862, 11.003], [4.408, 0.924, 6.288], [1.664, 7.248, 10.578], [2.267, 0.621, 11.999], [7.22, 0.104, 7.365], [6.014, 7.772, 14.365], [5.75, 8.758, 8.182], [9.016, 5.047, 7.403], [2.831, 7.26, 6.348], [2.016, 1.871, 10.993], [9.57, 0.456, 9.572], [1.318, 0.357, 6.284], [1.547, 7.996, 7.075], [1.649, 3.152, 10.044], [2.441, 6.018, 13.513], [1.346, 4.33, 11.081], [7.268, 7.373, 5.989], [4.265, 6.544, 6.671], [7.855, 8.848, 10.792], [5.257, 3.793, 6.683], [1.049, 0.831, 7.821], [7.121, 7.563, 11.462], [5.643, 7.14, 6.029], [7.098, 10.354, 5.753], [4.774, 2.266, 10.286], [4.029, 8.422, 10.188], [0.276, 7.023, 7.357], [9.107, 9.988, 10.85], [6.282, 8.062, 12.757], [0.211, 2.892, 9.3], [8.124, 0.929, 5.092], [0.055, 7.246, 10.861], [4.258, 3.973, 17.061], [0.56, 1.925, 22.478], [0.56, 7.18, 22.476], [5.813, 3.078, 22.899], [7.972, 9.039, 17.162], [1.237, 1.813, 15.137], [9.314, 8.329, 22.9], [9.311, 9.764, 21.372], [2.692, 0.514, 17.703], [5.647, 4.28, 19.225], [2.305, 8.327, 22.902], [7.56, 7.181, 22.481], [7.56, 0.675, 20.891], [4.059, 0.675, 20.889], [2.31, 4.514, 21.379], [5.81, 8.329, 22.908], [9.31, 5.887, 22.849], [5.65, 9.45, 19.193], [3.948, 9.374, 17.134], [7.856, 5.838, 17.404], [5.253, 2.36, 16.175], [3.976, 8.118, 18.924], [6.07, 9.727, 17.266], [2.359, 7.006, 18.57], [7.564, 3.402, 21.084], [4.06, 5.926, 20.894], [0.563, 5.918, 20.896], [2.318, 1.849, 19.237], [0.562, 3.392, 21.087], [4.06, 7.177, 22.48], [5.807, 0.637, 22.846], [2.309, 9.762, 21.371], [7.171, 6.837, 14.962], [0.56, 8.642, 21.078], [2.313, 5.885, 22.85], [5.812, 4.518, 21.375], [9.594, 5.804, 15.09], [3.862, 3.242, 18.903], [6.538, 3.895, 15.888], [5.81, 9.766, 21.377], [9.314, 4.516, 21.378], [6.005, 5.265, 17.519], [4.498, 1.524, 17.922], [9.924, 4.093, 19.083], [8.808, 7.248, 16.382], [9.706, 0.717, 18.482], [2.308, 3.074, 22.907], [8.463, 3.577, 13.353], [4.06, 3.4, 21.09], [9.752, 8.798, 15.296], [1.101, 2.037, 17.119], [0.99, 5.367, 15.058], [1.15, 10.016, 16.478], [9.309, 0.635, 22.844], [4.061, 8.649, 21.091], [0.56, 0.668, 20.893], [5.538, 1.489, 14.337], [5.232, 7.051, 17.771], [7.559, 5.928, 20.896], [9.676, 1.215, 15.22], [9.548, 10.365, 16.691], [9.31, 3.077, 22.904], [5.808, 5.887, 22.849], [1.159, 4.875, 16.882], [7.56, 1.931, 22.474], [0.75, 5.666, 18.635], [7.559, 8.649, 21.09], [2.309, 0.632, 22.843], [4.059, 1.927, 22.475], [0.335, 2.255, 19.061], [2.428, 9.601, 19.153], [10.324, 7.284, 17.72], [10.243, 6.366, 12.138], [7.994, 1.519, 13.736], [7.851, 4.884, 14.764], [2.289, 4.423, 19.313], [9.366, 4.494, 11.633], [0.988, 9.242, 14.481], [6.71, 0.992, 16.638], [4.121, 10.24, 14.534], [4.618, 6.938, 14.539], [6.315, 5.039, 10.711], [5.8, 9.204, 15.107], [1.194, 3.534, 14.279], [4.213, 3.403, 12.968], [1.95, 7.241, 15.568], [3.014, 4.724, 12.165], [1.516, 8.199, 17.276], [3.805, 0.732, 12.628]]}, "structure_after_r2SCAN": {"cell_angstrom": [10.5, 10.5, 28.0], "elements": "O O O O O O Si O O O O Si O Si O O O O O O Si Si O O O Si O O Si Si O O Si O O O Si Si O O O Si O Si O Si O O O O O Si Si Si O O Si Si O Si O Si O Si O O O Si O O O Si O Hf Hf O O Hf O Hf Hf O O Hf O O Hf O O O O O Hf Hf Hf O O O O O O Hf O Hf O O O Hf O Hf O Hf Hf Hf O O Hf O O O O O O Hf O O O O O O O O Hf O O O Hf Hf O O Hf Hf O O O Y Mg O Y Mg O Mg O Mg O O O O Mg Mg O", "tags": "01110010100100101010101110010100001011001011010001100111001001001101110112221122112222222111111122212222122211122111112121111222112112212122211111111111111111111", "positions_angstrom": [[5.513, 0.102, 5.405], [7.379, 3.311, 10.246], [3.166, 8.849, 13.673], [6.225, 6.971, 10.106], [1.048, 9.253, 6.168], [4.401, 6.578, 8.293], [4.306, 3.581, 9.502], [0.268, 1.223, 5.364], [6.455, 1.743, 12.04], [9.171, 1.807, 7.35], [7.974, 6.078, 5.236], [4.999, 1.926, 12.809], [6.774, 4.021, 6.214], [9.333, 6.546, 7.977], [8.909, 0.342, 12.118], [2.059, 8.61, 8.482], [10.336, 8.814, 10.95], [5.366, 3.629, 8.296], [9.65, 6.542, 9.588], [2.837, 3.448, 8.855], [5.098, 7.682, 9.206], [8.251, 4.642, 6.014], [4.434, 4.771, 10.569], [7.759, 5.991, 11.638], [3.418, 1.295, 15.403], [6.03, 10.327, 8.419], [4.247, 4.987, 6.251], [6.616, 0.527, 9.753], [10.263, 1.562, 8.502], [2.463, 8.545, 10.048], [8.074, 7.434, 7.423], [4.642, 2.486, 5.996], [9.298, 1.867, 5.73], [9.106, 3.44, 5.292], [1.516, 0.531, 13.263], [2.879, 0.58, 5.904], [6.457, 2.0, 10.44], [3.304, 7.324, 14.175], [4.71, 0.629, 7.878], [7.489, 8.835, 5.309], [2.196, 9.854, 10.923], [4.408, 0.924, 6.288], [1.712, 7.204, 10.537], [2.411, 0.602, 11.902], [7.22, 0.104, 7.365], [6.247, 7.749, 14.251], [5.75, 8.758, 8.182], [9.016, 5.047, 7.403], [2.831, 7.26, 6.348], [2.09, 1.862, 10.927], [9.591, 0.459, 9.565], [1.318, 0.357, 6.284], [1.547, 7.996, 7.075], [1.666, 3.141, 10.021], [2.706, 6.078, 13.327], [1.387, 4.307, 11.062], [7.268, 7.373, 5.989], [4.265, 6.544, 6.671], [7.931, 8.8, 10.659], [5.257, 3.793, 6.683], [1.049, 0.831, 7.821], [7.224, 7.509, 11.349], [5.643, 7.14, 6.029], [7.098, 10.354, 5.753], [4.842, 2.251, 10.258], [4.068, 8.38, 10.197], [0.276, 7.023, 7.357], [9.16, 9.949, 10.828], [6.385, 8.009, 12.628], [0.214, 2.892, 9.296], [8.124, 0.929, 5.092], [0.112, 7.219, 10.841], [4.563, 3.971, 16.863], [0.972, 2.033, 22.213], [0.973, 7.288, 22.212], [6.225, 3.186, 22.635], [8.265, 9.072, 17.004], [1.455, 1.887, 14.94], [9.726, 8.437, 22.636], [9.723, 9.873, 21.108], [3.006, 0.551, 17.444], [6.03, 4.336, 18.959], [2.718, 8.435, 22.638], [7.972, 7.289, 22.217], [7.972, 0.784, 20.627], [4.472, 0.783, 20.625], [2.723, 4.622, 21.115], [6.223, 8.437, 22.644], [9.723, 5.995, 22.585], [6.01, 9.52, 18.938], [4.284, 9.438, 16.841], [8.162, 5.75, 17.112], [5.526, 2.388, 15.933], [4.352, 8.154, 18.69], [6.4, 9.831, 17.032], [2.75, 7.04, 18.299], [7.976, 3.51, 20.82], [4.473, 6.035, 20.63], [0.976, 6.026, 20.632], [2.674, 1.89, 18.947], [0.974, 3.5, 20.823], [4.472, 7.286, 22.216], [6.22, 0.746, 22.582], [2.722, 9.871, 21.106], [7.432, 6.834, 14.801], [0.972, 8.75, 20.813], [2.725, 5.993, 22.586], [6.224, 4.626, 21.111], [9.874, 5.849, 14.928], [4.266, 3.217, 18.712], [6.789, 3.887, 15.612], [6.222, 9.874, 21.112], [9.726, 4.624, 21.114], [6.286, 5.298, 17.242], [4.898, 1.496, 17.664], [10.315, 4.13, 18.829], [9.092, 7.276, 16.236], [10.029, 0.682, 18.348], [2.721, 3.182, 22.643], [8.679, 3.539, 13.257], [4.473, 3.509, 20.826], [10.003, 8.828, 15.139], [1.325, 2.053, 16.918], [1.248, 5.422, 14.829], [1.426, 10.039, 16.301], [9.722, 0.743, 22.58], [4.474, 8.757, 20.827], [0.972, 0.776, 20.628], [5.685, 1.35, 14.183], [5.615, 7.128, 17.524], [7.972, 6.036, 20.632], [9.939, 1.268, 15.059], [9.82, 10.407, 16.526], [9.723, 3.185, 22.64], [6.221, 5.995, 22.584], [1.538, 4.877, 16.611], [7.973, 2.04, 22.209], [1.161, 5.662, 18.374], [7.972, 8.757, 20.826], [2.721, 0.741, 22.579], [4.472, 2.036, 22.211], [0.663, 2.262, 18.856], [2.799, 9.634, 18.893], [10.637, 7.267, 17.537], [10.325, 6.329, 12.112], [8.124, 1.505, 13.761], [8.166, 4.896, 14.664], [2.728, 4.466, 19.055], [9.483, 4.448, 11.537], [1.257, 9.222, 14.365], [7.134, 1.049, 16.259], [4.377, 10.197, 14.479], [4.842, 6.945, 14.504], [6.377, 4.994, 10.665], [6.126, 9.206, 14.939], [1.471, 3.592, 14.015], [4.36, 3.343, 12.978], [2.142, 7.329, 15.35], [3.081, 4.584, 12.177], [1.807, 8.256, 17.126], [3.969, 0.703, 12.43]]}, "run_times": ["melt and quench of 2 cells with the learned potential PET-MAD, 64 runs (161 atoms): 2,203 to 5,291 s each on 4 vCPUs (AMD EPYC, Intel Xeon).", "r²SCAN relaxation, 128 runs (161 atoms): 107 to 1,640 s each on 16 vCPUs (AMD EPYC, Intel Xeon).", "HSE06 single point, 4 runs (161 atoms): 355 to 599 s each on 16 vCPUs (AMD EPYC)."]}